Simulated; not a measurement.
{"formula": "BiMn2PaO8", "space_group": "I-4m2", "property": "band gap", "method": {"name": "HSE06, without phonons or spin–orbit coupling, but for the values that name the coupling", "program": "dft", "known_error": "In our tests on 44 magnetic insulators of 3d metals, HSE06 missed the measured gap, mostly an edge of absorption, by 0.7 eV on average, and was usually too wide."}, "notes": ["Whether the gap is direct is judged in the zone of the magnetic cell, which is twice as large as the crystal's primitive cell and folds its bands.", "That is with the moments along c, and is only an estimate, since a magnet's band edges may be other states in the two methods.", "The remaining notes are on the crystal's structure and ground state.", "Few compounds of Pa have been made, so a missing competing phase is likelier than usual.", "r²SCAN+U can choose the wrong magnetic order, or give one to a crystal that really has none."], "caution": "The crystal's structure or ground state is in some doubt; see the notes after the results.", "structure": {"cell": {"a": 7.036, "c": 6.612}, "sites": [["Bi", "2a", 0, 0, 0], ["Mn", "2b", 0, 0, 0.5], ["Mn", "2c", 0, 0.5, 0.25], ["Pa", "2d", 0, 0.5, 0.75], ["O", "8i", 0.1833, 0, 0.3156], ["O", "8i", 0.3286, 0, 0.9478]], "relaxed_in": "r²SCAN+U (U = 1.7 eV on Mn)", "starting_structure": "a calculated one from the Alexandria database"}, "values": {"band_gap_eV": 1.99, "gap_type": "indirect", "least_direct_gap_eV": 2.03, "band_gap_with_spin_orbit_eV": 1.92, "sizes_of_the_largest_moments_within_atomic_spheres_μB": {"Mn": 2.46}}, "ground_state": {"method": "r²SCAN+U", "program": "dft", "energy_above_hull_meV_per_atom": 211, "band_gap_eV": 0.95, "band_gap_with_spin_orbit_eV": 0.88, "magnetic_order": "antiferromagnetic"}, "notes_on_the_results": {"notes": ["The gap with spin–orbit coupling is HSE06's, less the 0.07 eV that the coupling takes from the gap in r²SCAN+U on this structure.", "The coupling changes the ground state's gap by at most a third, and on average narrows its direct gaps by under a third of the least one, so the bands are taken not to be inverted by it.", "The remaining notes are on the crystal's structure and ground state.", "In its magnetic order, a distortion shifts atoms by up to 0.01 Å, which is averaged out in the structure that is given."]}, "run_times": {"this_property": ["HSE06 single point with band energies (24 atoms, 30 k-points, bands at 6 k-points, spin-polarised): 12 min on 16 vCPUs (Intel Xeon)."]}}